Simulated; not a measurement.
{"formula": "TiF3", "space_group": "Cmmm", "property": "orbital make-up of the electronic states", "method": {"name": "r²SCAN+U (U = 1.4 eV on Ti), with Löwdin's projections of the states", "program": "our DFT code", "known_error": "In our tests on eleven compounds of Cr to Ni, VASP's U, which acts on other orbitals than our DFT code's, gave the d states 1 to 9 points more of the valence edge, in one made the lowest empty state another band's, and moved the d states' centre up by up to 0.4 eV and the anion's p down by up to 0.6 in the five where those were compared, while another choice of orbitals often changes a share by 10 to 60% of itself."}, "notes": ["Our DFT code projects the states on free atoms' orbitals, made orthogonal by Löwdin's method, and our own script averages over energy, so counts and shares are approximate.", "A shell's centre is the mean energy of the middle 80% of its filled states, over all its element's atoms, and its marks are the means around their 10% and 90% points. Its count includes its share of the bonds, so a formally empty shell has one too.", "What a shell has below the lowest energy that is counted, as in the 2s bands of N, O and F, is left out, so its count can be short.", "Energies are from the valence-band top, and states are counted down to −12 eV. A shell may have gaps between its marks, so its centre is a mean and needn't be a level. Weight in a distant band can pull a mark far out, and the centre too.", "The U lowers the filled states of the shell that it acts on and raises the empty ones, so these figures depend on its size.", "The shares of the highest filled and the lowest empty state are means over any states that are degenerate with them. Those within 0.3 eV can differ, since a flatter band nearby can outweigh that state.", "The rest of the states lies in shells that aren't named, such as most elements' outer s, or in no orbital, as between the atoms. Most metals' empty p shells aren't projected on, so their neighbours' counts and shares take in part of that weight.", "The remaining notes are on the crystal's structure and ground state.", "In our tests on five chlorides and bromides, the gap in r²SCAN with a U was up to 1.5 eV too narrow. We have tested no fluoride, whose gap may be several eV too narrow.", "r²SCAN+U can choose the wrong magnetic order, or give one to a crystal that really has none.", "A U can give moments to a compound with one d electron that really has none, as it does the metal SrVO₃, and VO₂, whose ions really pair.", "With a U, an order of the d orbitals can distort a crystal far more than it really does."], "caution": "The crystal's structure or ground state is in some doubt; see the notes after the results.", "structure": {"cell": {"a": 5.422, "b": 5.707, "c": 3.971}, "sites": [["Ti", "2a", 0, 0, 0], ["F", "2d", 0, 0, 0.5], ["F", "4e", 0.25, 0.25, 0]], "relaxed_in": "r²SCAN+U (U = 1.4 eV on Ti)", "starting_structure": "a calculated one from the Materials Project"}, "values": {"filled_shells": {"Ti 3d": {"electrons_per_atom": 1.9, "centre_eV": -3.75, "lower_mark_eV": -7.6, "upper_mark_eV": -0.1}, "F 2p": {"electrons_per_atom": 5.6, "centre_eV": -5.95, "lower_mark_eV": -7.5, "upper_mark_eV": -4.8}}, "shares_within_0.3_eV_of_the_valence_band_top_percent": {"Ti 3d": 85, "F 2p": 14, "the rest": 2}, "shares_within_0.3_eV_of_the_conduction_band_bottom_percent": {"Ti 3d": 96, "F 2p": 3, "the rest": 1}, "shares_of_the_highest_filled_state_percent": {"Ti 3d": 82, "F 2p": 17, "the rest": 1}, "shares_of_the_lowest_empty_state_percent": {"Ti 3d": 98, "F 2p": 1, "the rest": 1}}, "ground_state": {"method": "r²SCAN+U", "program": "our DFT code", "energy_above_hull_meV_per_atom": 19, "magnetic_order": "antiferromagnetic"}, "notes_on_the_results": {"notes": ["The remaining notes are on the crystal's structure and ground state.", "The crystal's relaxation began in space group Pm-3m with 4 atoms in the primitive cell, and didn't keep that symmetry.", "The crystal lies 19 meV per atom above another structure of this formula, one from the Materials Project in space group C2/c.", "The electrons with a U may settle in several states, and this is the lowest that a search found in this cell."]}, "run_times": {"this_property": ["Our DFT code, r²SCAN+U single point with density of states (8 atoms, 7×7×7 k-mesh, 14×14×14 k-mesh for the density of states, spin-polarised): 22 s on 16 vCPUs (AMD EPYC)."]}}